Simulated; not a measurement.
{"material": "amorphous Hf₇₀Ti₃₀ oxide", "family": "amorphous high-κ oxides", "design": {"base": "Hf", "second": "Ti", "second_percent": 30, "third": null, "third_percent": 0, "fourth": null, "fourth_percent": 0, "nitrogen": 0}, "nominal_atomic_percent": {"Hf": 23.33, "O": 66.67, "Ti": 10.0}, "method": "One cell of this glass, which learned potentials quenched from the melt and DFT then relaxed. One cell's values scatter about the glass's. Springs kept the hot anions from pairing. So fast a quench leaves more disorder than a real glass has, and the composition may really crystallise or unmix. VASP then calculated the cells in r²SCAN+rVV10 at one k-point, without spin. A cell counts as relaxed if no force is over 0.15 eV/Å. A learned potential proposes how the ions follow a strain or a field, and directions in which it slides are pinned. That can leave one cell's modulus a fifth too high. The moduli are Voigt's averages, an upper bound. Neighbours are counted within 1.32 times the cation's usual distance to its three nearest anions, and their means are over the cations. The mean bond length averages each kind of bond's median. The formation energy is from the elements' crystals and molecules, whose runs had their own cutoff and k-meshes, with no correction. The electrons' responses are plain r²SCAN's. The spectrum is of independent electrons on a finer mesh, with the empty bands raised by HSE06's shift. Tauc's line is fitted where α is 30,000 to 200,000 per cm, and no gap is given where it ends well below the cells' lowest transitions. The index is at 633 nm, from ε∞ in a finite field, with that spectrum's dispersion.", "check_against_measurements": {"summary": "Against measurements on dense films and bulk glasses of oxides and oxynitrides, this method's mean error, and its root-mean-square error in a change, were: density 1% low and 5% (45 cases); Young's modulus 18% low and 21% (29 cases); index 1% high and 3% (34 cases); dielectric constant κ 3% low and 37% (76 cases); Tauc gap 13% low and 23% (31 cases, and 1 with no value). Over amorphous materials of all sorts, they were 1% high and 2% for 50 bond lengths, and 1% high and 13% for 53 coordination numbers. No formation energy or thermal conductivity was compared.", "properties": {"density": {"bar": "met", "least_change_taken_as_resolved": "12%"}, "Young's modulus": {"bar": "missed, with an error in a change of 21% (23% among films), against a bar of 11% and 64% for predicting no change", "least_change_taken_as_resolved": "26%"}, "refractive index": {"bar": "missed, with an error in a change of 4.1% among films, against a bar of 3.5% and 19% for predicting no change", "least_change_taken_as_resolved": "7%"}, "dielectric constant κ": {"bar": "missed, with an error in a change of 37% (45% among films), against a bar of 15% and 90% for predicting no change", "least_change_taken_as_resolved": "57%"}, "Tauc gap": {"bar": "missed, with an error in a change of 23%, against a bar of 9% and 39% for predicting no change", "least_change_taken_as_resolved": "26%"}, "mean bond length": {"bar": "missed, with an error in a change of 2.7% among films, against a bar of 2% and 22% for predicting no change", "least_change_taken_as_resolved": "4%"}, "mean coordination number": {"bar": "missed, with an error in a change of 13% (15% among films), against a bar of 10% and 69% for predicting no change", "least_change_taken_as_resolved": "17%"}}}, "atoms_in_the_cell": {"Hf": 23, "O": 66, "Ti": 10}, "density_g_per_cm3": 7.862, "youngs_modulus_gpa": 147.648, "mean_coordination": 6.182, "mean_bond_length_angstrom": 2.062, "formation_energy_ev_per_atom": -3.598, "static_dielectric_constant": 22.174, "refractive_index": 2.175, "tauc_gap_ev": 4.259, "bulk_modulus_gpa": 144.31, "shear_modulus_gpa": 55.529, "electronic_dielectric_constant": 4.551, "hse06_gap_between_levels_at_gamma_ev": 4.388, "failures": [], "structure_from_the_learned_potential": {"cubic_cell_side_angstrom": 10.626, "positions_angstrom": {"Hf": [[3.774, 2.423, 5.663], [6.851, 10.447, 2.309], [8.222, 0.827, 8.198], [8.454, 7.815, 1.836], [3.833, 7.71, 2.81], [2.872, 9.216, 5.585], [0.059, 3.469, 8.803], [7.41, 3.685, 7.053], [3.786, 7.391, 8.913], [4.159, 2.375, 1.978], [3.043, 2.157, 8.762], [1.987, 5.041, 6.168], [9.128, 4.364, 0.846], [0.723, 9.39, 8.614], [6.143, 8.459, 4.833], [9.501, 6.507, 8.485], [0.762, 1.101, 6.036], [5.872, 5.36, 0.949], [2.206, 4.667, 0.821], [9.88, 0.679, 0.581], [0.538, 3.025, 3.48], [1.263, 7.545, 0.664], [3.126, 10.247, 0.181]], "O": [[3.235, 3.577, 7.342], [7.642, 1.699, 3.37], [4.138, 7.805, 4.787], [1.869, 8.978, 3.662], [2.626, 0.618, 5.236], [5.05, 9.853, 5.872], [9.291, 0.006, 6.614], [3.472, 6.142, 7.349], [7.392, 10.045, 4.278], [9.233, 4.791, 9.45], [10.297, 8.031, 7.387], [4.678, 9.528, 9.736], [3.299, 8.976, 7.53], [5.871, 1.303, 1.457], [9.59, 3.772, 2.637], [9.138, 2.679, 7.777], [4.783, 2.12, 3.899], [3.058, 8.557, 1.23], [7.95, 7.502, 9.192], [5.359, 9.24, 3.002], [3.684, 4.663, 5.134], [7.099, 3.68, 0.283], [6.094, 4.005, 2.658], [7.0, 8.873, 0.846], [1.092, 9.803, 6.624], [1.073, 2.034, 7.726], [7.605, 7.439, 3.523], [5.395, 6.828, 10.189], [0.788, 9.812, 0.823], [4.218, 1.148, 7.383], [10.462, 7.734, 9.876], [6.773, 10.086, 8.349], [4.225, 4.164, 0.816], [5.685, 3.472, 5.856], [7.901, 0.971, 10.44], [7.85, 4.323, 4.895], [10.098, 9.967, 4.397], [8.946, 10.01, 1.922], [2.062, 0.421, 9.31], [6.71, 2.285, 8.525], [8.499, 5.592, 6.909], [9.797, 7.114, 4.828], [1.874, 3.444, 9.895], [2.16, 6.441, 2.451], [10.065, 2.634, 0.061], [0.31, 1.105, 2.454], [10.497, 7.851, 2.333], [3.127, 0.767, 1.766], [2.248, 3.313, 2.374], [0.767, 5.013, 4.361], [1.738, 2.912, 5.299], [5.531, 7.996, 7.948], [6.033, 4.911, 7.836], [0.307, 5.451, 0.831], [7.449, 1.685, 6.102], [7.885, 8.198, 6.07], [1.771, 7.074, 5.468], [2.178, 8.52, 9.634], [9.899, 0.021, 9.246], [7.935, 6.019, 1.131], [4.423, 1.836, 10.195], [10.012, 1.979, 4.852], [6.2, 6.388, 5.461], [2.66, 6.253, 10.334], [0.576, 5.109, 7.716], [5.202, 6.475, 2.363]], "Ti": [[9.557, 8.759, 5.86], [8.449, 0.853, 4.885], [6.555, 3.102, 4.04], [8.084, 6.154, 5.192], [4.971, 9.993, 7.702], [0.855, 6.777, 3.939], [6.411, 2.1, 10.337], [4.962, 5.329, 6.442], [6.477, 8.351, 9.568], [0.443, 9.856, 2.827]]}}, "structure_relaxed_by_dft": {"cubic_cell_side_angstrom": 10.601, "positions_angstrom": {"Hf": [[3.778, 2.432, 5.64], [6.847, 10.424, 2.317], [8.199, 0.836, 8.182], [8.454, 7.806, 1.807], [3.816, 7.724, 2.799], [2.891, 9.199, 5.563], [0.058, 3.469, 8.807], [7.379, 3.684, 7.067], [3.776, 7.386, 8.895], [4.043, 2.272, 1.946], [2.994, 2.135, 8.728], [1.976, 5.032, 6.166], [9.085, 4.357, 0.848], [0.698, 9.379, 8.581], [6.152, 8.407, 4.814], [9.497, 6.491, 8.468], [0.774, 1.099, 6.001], [5.865, 5.349, 0.934], [2.222, 4.672, 0.833], [9.856, 0.673, 0.581], [0.512, 3.032, 3.486], [1.256, 7.522, 0.645], [3.102, 10.225, 0.147]], "O": [[3.208, 3.57, 7.314], [7.603, 1.698, 3.387], [4.155, 7.77, 4.787], [1.916, 8.936, 3.636], [2.641, 0.626, 5.201], [5.058, 9.853, 5.825], [9.279, 10.597, 6.602], [3.452, 6.138, 7.324], [7.41, 10.001, 4.275], [9.193, 4.779, 9.428], [10.295, 7.999, 7.345], [4.651, 9.459, 9.696], [3.323, 8.966, 7.498], [5.831, 1.3, 1.488], [9.55, 3.818, 2.656], [9.088, 2.678, 7.801], [4.759, 2.222, 3.838], [3.05, 8.516, 1.185], [7.932, 7.484, 9.149], [5.358, 9.214, 2.995], [3.671, 4.662, 5.125], [7.082, 3.654, 0.275], [6.287, 4.152, 2.674], [6.999, 8.872, 0.839], [1.118, 9.785, 6.605], [1.054, 2.044, 7.698], [7.6, 7.426, 3.495], [5.387, 6.811, 10.144], [0.785, 9.793, 0.807], [4.183, 1.147, 7.362], [10.414, 7.736, 9.853], [6.76, 10.063, 8.354], [4.244, 4.099, 0.849], [5.67, 3.469, 5.854], [7.871, 0.993, 10.445], [7.871, 4.264, 4.957], [10.137, 9.964, 4.397], [8.942, 9.99, 1.927], [1.999, 0.411, 9.267], [6.635, 2.276, 8.533], [8.465, 5.587, 6.908], [9.784, 7.088, 4.801], [1.873, 3.44, 9.879], [2.165, 6.4, 2.428], [10.034, 2.63, 0.072], [0.295, 1.12, 2.449], [10.494, 7.843, 2.329], [3.049, 0.633, 1.848], [2.194, 3.265, 2.339], [0.764, 5.002, 4.356], [1.733, 2.906, 5.275], [5.534, 7.976, 7.89], [5.997, 4.914, 7.84], [0.309, 5.437, 0.798], [7.421, 1.65, 6.149], [7.878, 8.162, 6.052], [1.773, 7.07, 5.454], [2.156, 8.499, 9.581], [9.844, 0.02, 9.226], [7.915, 6.025, 1.093], [4.283, 1.705, 10.249], [9.969, 1.98, 4.849], [6.216, 6.337, 5.427], [2.673, 6.235, 10.294], [0.57, 5.111, 7.71], [5.154, 6.464, 2.326]], "Ti": [[9.55, 8.729, 5.83], [8.412, 0.852, 4.902], [6.553, 3.145, 4.014], [8.09, 6.106, 5.176], [4.983, 9.963, 7.648], [0.872, 6.761, 3.92], [6.371, 2.079, 10.341], [4.946, 5.334, 6.425], [6.461, 8.332, 9.537], [0.488, 9.858, 2.815]]}}, "run_times": ["melt and quench on the learned potential PET-MAD-S 1.6 (with VASP's single points, to correct its pressure), 6 runs (99 to 102 atoms): 6,252 to 10,474 s each on 4 vCPUs (AMD EPYC, Intel Xeon).", "r²SCAN+rVV10 relaxation in VASP, 6 runs (99 to 102 atoms): 372 to 6,483 s each on 16 vCPUs (AMD EPYC, Intel Xeon).", "r²SCAN response to a field in VASP, 4 runs (99 to 102 atoms): 925 to 2,317 s each on 16 vCPUs (AMD EPYC, Intel Xeon).", "r²SCAN+rVV10 force constants in VASP, 4 runs (99 to 102 atoms): 804 to 1,888 s each on 16 vCPUs (AMD EPYC, Intel Xeon).", "r²SCAN+rVV10 elastic constants in VASP, 6 runs (99 to 102 atoms): 1,114 to 3,709 s each on 16 vCPUs (AMD EPYC, Intel Xeon).", "HSE06 levels in VASP, 4 runs (99 to 102 atoms): 172 to 337 s each on 16 vCPUs (AMD EPYC, Intel Xeon).", "r²SCAN optical spectrum in VASP, 4 runs (99 to 102 atoms): 624 to 824 s each on 16 vCPUs (AMD EPYC, Intel Xeon)."]}